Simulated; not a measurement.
{"material": "amorphous SiO₂/largely crystalline HfO₂ with an oxide layer of 50% Sr and 50% Y", "family": "dipole layers between amorphous silica and largely crystalline hafnia", "design": {"dopant": "Sr", "codopant": "Y", "share": 50}, "added_cations_1e14_per_cm2": {"Sr": 3.63, "Y": 3.63}, "method": "Learned potentials made this structure. NEP89 quenched the two films, and PET-MAD relaxed them, and then, with every mass set to 25 u, melted the middle of the stack at 5000 K, held it at 3200 K for 4.5 ps, cooled it to 1400 K in 9 ps and then to 100 K, and relaxed it. r²SCAN at 500 eV (PAW, Γ point, dipole correction) then relaxed it for up to 12 steps, towards 0.12 eV/Å. Atoms tagged 0 stayed where the potentials put them, and those tagged 2 moved as one body. The undoped stacks' and crystalline oxides' values were calculated beforehand in the DFT code, with the same PAW files. A threshold shift is the vacuum step of a blank, which is the same stack with a layer of HfO₂, less this stack's.", "check_against_measurements": "This method missed its check: for six elements, differences between mean shifts were 0.32 V off, where 0.25 was allowed and predicting no change gives 0.44. That supports a large change's direction, and not its size. The other quantities are unchecked. Measured with Sr alone, in other stacks: the most negative of five caps of unknown dose (Kirsch et al., Applied Physics Letters, 2008), whose shifts were 0.25 to 0.6 V in size (Sivasubramani et al., VLSI Symposium 2007). Measured with Y alone, in other stacks: −0.14 V for 0.1 nm of its oxide, and −0.22 V for 0.7 nm (Zheng et al., IEEE Transactions on Electron Devices, 2022).", "limits": "There is no silicon channel, gate metal or fixed charge, and the layer was put at the interface by hand. The potentials have no explicit long-range electrostatics. PET-MAD's energies favour large dipoles more than r²SCAN's do, so it probably exaggerates differences between layers. The slab's free faces can set its gap. The melt's height is fixed by an assumed volume for each oxide, which the added thickness mostly repeats.", "note": "This is one small glass. Its step scatters from glass to glass by 0.6 to 1.2 V, depending on the layer, so only the mean of many is a prediction. A state's shares are as the DFT code divides it among the atoms, and another division would give other shares.", "zero_of_the_shifts": "The blank only adds HfO₂ to HfO₂, which should shift nothing, yet its vacuum step lies 0.26 ± 0.05 V from that of the stack with no layer, for an unknown cause. So the zero of these shifts is unsure by about that much, and those from the blank were mostly more negative than the measured ones.", "threshold_shift_of_all_cells_V": {"mean": -0.611, "standard_error": 0.078, "cells": 128, "mean_from_the_stack_with_no_layer": -0.346}, "r2SCAN": {"vacuum_step_hafnia_less_silica_eV": -1.827, "slab_gap_eV": 3.98, "highest_filled_state_shares": {"O": 0.95, "Si": 0.02, "Hf": 0.02, "Sr": 0.0, "Y": 0.01}, "lowest_empty_state_shares": {"O": 0.39, "Si": 0.0, "Hf": 0.61, "Sr": 0.0, "Y": 0.0}, "threshold_shift_V": 0.167, "largest_force_left_eV_per_angstrom": 0.111, "dopants": {"Sr": {"effective_coordination_number": 4.74, "oxygen_bond_angstrom": 2.528, "share_of_its_oxygens_on_Si": 0.6, "share_of_its_oxygens_on_Hf": 0.6}, "Y": {"effective_coordination_number": 4.94, "oxygen_bond_angstrom": 2.235, "share_of_its_oxygens_on_Si": 0.5, "share_of_its_oxygens_on_Hf": 0.6}}, "Si_O_Si_bridges": 41, "oxygens_on_one_Si": 14, "O_O_bonds": 0}, "structure_from_the_learned_potentials": {"cell_angstrom": [10.5, 10.5, 29.0], "elements": "O O O O O O Si O O O O Si O Si O O O O O O Si Si O O O Si O O Si Si O O Si O O O Si Si O O O Si O Si O Si O O O O O Si Si Si O O Si Si O Si O Si O Si O O O Si O O O Si O Hf Hf O O Hf O Hf Hf O O Hf O O Hf O O O O O Hf Hf Hf O O O O O O Hf O Hf O O O Hf O Hf O Hf Hf Hf O O Hf O O O O O O Hf O O O O O O O O Hf O O O Hf Hf O O Hf Hf O O Sr O O Y Sr O O O Sr O O Y O Y O Sr Y O", "tags": "011100101001001010101011100101000010110010110100011001110010010011011101122211221122222221111111222122221222111221111121211112221121122121222111111111111111111111", "positions_angstrom": [[5.513, 0.102, 5.487], [8.175, 9.814, 11.489], [2.441, 4.425, 16.26], [6.582, 7.242, 10.161], [1.048, 9.253, 6.251], [4.401, 6.578, 8.375], [4.325, 3.491, 9.627], [0.268, 1.223, 5.446], [2.72, 0.409, 12.449], [9.171, 1.807, 7.432], [7.974, 6.078, 5.318], [2.995, 1.262, 11.028], [6.774, 4.021, 6.296], [9.333, 6.546, 8.06], [5.927, 0.346, 12.738], [2.059, 8.61, 8.564], [0.089, 0.256, 12.234], [5.366, 3.629, 8.378], [9.155, 6.554, 9.662], [2.837, 3.448, 8.938], [5.258, 7.611, 9.311], [8.251, 4.642, 6.096], [4.717, 4.731, 10.625], [7.401, 5.189, 11.313], [8.7, 7.344, 12.091], [6.03, 10.327, 8.501], [4.247, 4.987, 6.333], [6.328, 0.316, 10.009], [10.263, 1.562, 8.584], [2.708, 9.007, 9.965], [8.074, 7.434, 7.505], [4.642, 2.486, 6.079], [9.298, 1.867, 5.812], [9.106, 3.44, 5.374], [1.738, 8.728, 11.272], [2.879, 0.58, 5.986], [6.919, 0.396, 11.532], [3.785, 5.425, 16.196], [4.71, 0.629, 7.96], [7.489, 8.835, 5.391], [5.058, 9.516, 15.703], [4.408, 0.924, 6.37], [5.227, 6.359, 12.576], [4.209, 0.152, 16.53], [7.22, 0.104, 7.448], [5.798, 5.036, 11.84], [5.75, 8.758, 8.264], [9.016, 5.047, 7.486], [2.831, 7.26, 6.43], [1.737, 2.256, 10.99], [2.975, 0.085, 9.929], [1.318, 0.357, 6.366], [1.547, 7.996, 7.157], [1.504, 3.542, 9.967], [3.838, 6.465, 17.489], [1.416, 4.88, 10.79], [7.268, 7.373, 6.071], [4.265, 6.544, 6.753], [8.18, 1.659, 11.71], [5.257, 3.793, 6.765], [1.049, 0.831, 7.903], [8.008, 6.676, 10.829], [5.643, 7.14, 6.111], [7.098, 10.354, 5.836], [4.31, 2.185, 10.691], [4.083, 8.194, 10.312], [0.276, 7.023, 7.439], [9.306, 0.468, 11.297], [6.402, 7.008, 15.875], [0.195, 3.032, 9.134], [8.124, 0.929, 5.174], [1.438, 9.828, 12.491], [7.79, 2.266, 18.553], [0.413, 1.846, 23.395], [0.414, 7.101, 23.394], [5.666, 2.999, 23.817], [5.144, 4.459, 16.163], [0.377, 4.395, 15.488], [9.168, 8.251, 23.818], [9.165, 9.686, 22.29], [0.552, 0.641, 19.621], [0.418, 2.795, 16.912], [2.159, 8.248, 23.82], [7.413, 7.102, 23.399], [7.413, 0.597, 21.809], [3.913, 0.597, 21.807], [2.164, 4.435, 22.297], [5.664, 8.25, 23.826], [9.164, 5.808, 23.767], [5.702, 4.562, 20.167], [7.142, 4.661, 17.988], [2.127, 4.537, 20.16], [7.269, 0.586, 19.612], [3.925, 0.416, 19.737], [9.269, 3.682, 18.278], [2.759, 0.411, 15.943], [7.417, 3.323, 22.002], [3.914, 5.848, 21.812], [0.417, 5.84, 21.814], [9.457, 8.63, 15.956], [0.415, 3.314, 22.005], [3.913, 7.099, 23.398], [5.661, 0.559, 23.764], [2.163, 9.684, 22.288], [3.688, 6.393, 14.88], [0.414, 8.564, 21.995], [2.167, 5.806, 23.768], [5.665, 4.439, 22.293], [0.07, 2.559, 19.392], [5.681, 3.118, 18.036], [9.148, 10.21, 20.045], [5.663, 9.687, 22.294], [9.168, 4.437, 22.296], [7.202, 5.92, 19.671], [5.492, 7.036, 19.517], [9.102, 4.929, 19.989], [1.899, 3.426, 18.282], [5.69, 9.851, 20.198], [2.162, 2.996, 23.825], [0.7, 5.982, 14.305], [3.914, 3.322, 22.008], [8.257, 5.648, 14.209], [3.901, 3.96, 18.429], [3.926, 5.743, 19.582], [2.41, 7.065, 19.672], [9.163, 0.556, 23.762], [3.915, 8.57, 22.009], [0.413, 0.59, 21.81], [10.257, 3.125, 14.171], [9.179, 4.794, 16.527], [7.413, 5.849, 21.814], [0.22, 10.31, 17.841], [9.152, 8.887, 17.864], [9.164, 2.998, 23.822], [5.662, 5.808, 23.766], [2.143, 9.903, 20.183], [7.414, 1.853, 23.391], [0.649, 6.166, 19.767], [7.413, 8.57, 22.008], [2.162, 0.554, 23.761], [3.913, 1.849, 23.393], [7.25, 5.084, 15.834], [2.45, 1.607, 18.984], [5.436, 1.776, 19.506], [5.248, 2.128, 14.298], [7.361, 9.95, 17.967], [0.573, 5.008, 18.17], [5.878, 8.248, 17.696], [0.45, 0.729, 15.498], [4.1, 9.833, 17.995], [5.99, 3.747, 12.766], [1.103, 8.998, 13.797], [2.047, 8.418, 17.644], [7.838, 7.365, 18.429], [10.488, 7.736, 18.806], [5.268, 7.754, 14.282], [9.734, 0.608, 9.764], [9.665, 7.456, 14.057], [7.3, 3.239, 15.057], [2.398, 6.189, 12.462], [8.296, 3.7, 13.169], [5.049, 1.565, 16.771]]}, "structure_after_r2SCAN": {"cell_angstrom": [10.5, 10.5, 29.0], "elements": "O O O O O O Si O O O O Si O Si O O O O O O Si Si O O O Si O O Si Si O O Si O O O Si Si O O O Si O Si O Si O O O O O Si Si Si O O Si Si O Si O Si O Si O O O Si O O O Si O Hf Hf O O Hf O Hf Hf O O Hf O O Hf O O O O O Hf Hf Hf O O O O O O Hf O Hf O O O Hf O Hf O Hf Hf Hf O O Hf O O O O O O Hf O O O O O O O O Hf O O O Hf Hf O O Hf Hf O O Sr O O Y Sr O O O Sr O O Y O Y O Sr Y O", "tags": "011100101001001010101011100101000010110010110100011001110010010011011101122211221122222221111111222122221222111221111121211112221121122121222111111111111111111111", "positions_angstrom": [[5.513, 0.102, 5.487], [8.191, 9.64, 11.327], [2.504, 4.035, 15.996], [6.586, 7.184, 10.106], [1.048, 9.253, 6.251], [4.401, 6.578, 8.375], [4.318, 3.425, 9.609], [0.268, 1.223, 5.446], [2.694, 0.33, 12.424], [9.171, 1.807, 7.432], [7.974, 6.078, 5.318], [2.972, 1.21, 11.02], [6.774, 4.021, 6.296], [9.333, 6.546, 8.06], [5.972, 0.12, 12.711], [2.059, 8.61, 8.564], [0.081, 0.084, 12.194], [5.366, 3.629, 8.378], [9.174, 6.552, 9.661], [2.837, 3.448, 8.938], [5.267, 7.604, 9.297], [8.251, 4.642, 6.096], [4.685, 4.657, 10.607], [7.417, 5.058, 11.151], [8.562, 7.234, 12.102], [6.03, 10.327, 8.501], [4.247, 4.987, 6.333], [6.312, 0.294, 10.006], [10.263, 1.562, 8.584], [2.729, 8.97, 9.956], [8.074, 7.434, 7.505], [4.642, 2.486, 6.079], [9.298, 1.867, 5.812], [9.106, 3.44, 5.374], [1.762, 8.627, 11.238], [2.879, 0.58, 5.986], [6.944, 0.217, 11.498], [3.837, 5.051, 15.98], [4.71, 0.629, 7.96], [7.489, 8.835, 5.391], [5.08, 9.164, 15.531], [4.408, 0.924, 6.37], [5.315, 6.246, 12.444], [4.224, -0.198, 16.322], [7.22, 0.104, 7.448], [5.846, 4.903, 11.744], [5.75, 8.758, 8.264], [9.016, 5.047, 7.486], [2.831, 7.26, 6.43], [1.735, 2.228, 10.993], [2.953, 0.05, 9.912], [1.318, 0.357, 6.366], [1.547, 7.996, 7.157], [1.509, 3.516, 9.969], [3.855, 6.037, 17.313], [1.421, 4.856, 10.78], [7.268, 7.373, 6.071], [4.265, 6.544, 6.753], [8.188, 1.458, 11.698], [5.257, 3.793, 6.765], [1.049, 0.831, 7.903], [7.976, 6.59, 10.78], [5.643, 7.14, 6.111], [7.098, 10.354, 5.836], [4.291, 2.123, 10.673], [4.116, 8.191, 10.31], [0.276, 7.023, 7.439], [9.319, 0.302, 11.231], [6.448, 6.646, 15.83], [0.18, 3.018, 9.162], [8.124, 0.929, 5.174], [1.456, 9.701, 12.457], [7.806, 1.833, 18.347], [0.423, 1.345, 23.158], [0.424, 6.6, 23.156], [5.676, 2.498, 23.58], [5.188, 4.082, 15.948], [0.437, 4.096, 15.309], [9.178, 7.75, 23.581], [9.175, 9.185, 22.052], [0.583, 0.198, 19.405], [0.422, 2.413, 16.676], [2.169, 7.747, 23.582], [7.423, 6.601, 23.161], [7.423, 0.096, 21.572], [3.923, 0.096, 21.57], [2.174, 3.934, 22.06], [5.674, 7.749, 23.589], [9.174, 5.307, 23.53], [5.724, 4.055, 19.92], [7.184, 4.236, 17.783], [2.137, 4.054, 19.933], [7.271, 0.149, 19.394], [3.93, -0.024, 19.512], [9.297, 3.234, 18.034], [2.796, 0.138, 15.73], [7.427, 2.822, 21.765], [3.924, 5.347, 21.574], [0.427, 5.338, 21.577], [9.407, 8.277, 15.801], [0.425, 2.813, 21.767], [3.923, 6.598, 23.161], [5.671, 0.058, 23.526], [2.173, 9.183, 22.051], [3.784, 6.079, 14.717], [0.424, 8.062, 21.758], [2.176, 5.305, 23.531], [5.675, 3.938, 22.055], [0.089, 2.107, 19.143], [5.721, 2.705, 17.889], [9.163, 9.737, 19.808], [5.673, 9.186, 22.057], [9.178, 3.936, 22.058], [7.226, 5.459, 19.459], [5.503, 6.547, 19.362], [9.137, 4.462, 19.762], [1.926, 2.974, 18.045], [5.695, 9.366, 19.942], [2.172, 2.495, 23.588], [0.764, 5.756, 14.233], [3.924, 2.821, 21.77], [8.29, 5.383, 14.075], [3.911, 3.509, 18.199], [3.928, 5.28, 19.355], [2.414, 6.593, 19.47], [9.173, 0.055, 23.525], [3.925, 8.069, 21.772], [0.423, 0.088, 21.573], [10.306, 2.904, 13.942], [9.225, 4.444, 16.355], [7.423, 5.348, 21.577], [0.261, 9.866, 17.638], [9.156, 8.476, 17.718], [9.174, 2.497, 23.585], [5.672, 5.307, 23.529], [2.16, 9.434, 19.95], [7.424, 1.352, 23.154], [0.655, 5.701, 19.536], [7.423, 8.069, 21.77], [2.172, 0.053, 23.523], [3.923, 1.348, 23.156], [7.298, 4.735, 15.679], [2.455, 1.167, 18.792], [5.456, 1.32, 19.319], [5.253, 1.948, 14.167], [7.364, 9.54, 17.761], [0.64, 4.583, 17.921], [5.865, 7.865, 17.617], [0.447, 0.372, 15.326], [4.068, 9.436, 17.764], [6.034, 3.612, 12.658], [1.135, 8.846, 13.751], [2.06, 7.96, 17.427], [7.849, 6.976, 18.336], [10.504, 7.265, 18.566], [5.44, 7.47, 14.198], [9.758, 0.557, 9.726], [9.686, 7.174, 13.948], [7.38, 2.916, 14.866], [2.516, 6.094, 12.417], [8.349, 3.456, 12.997], [5.097, 1.184, 16.6]]}, "run_times": ["melt and quench of 2 cells with the learned potential PET-MAD, 64 runs (162 atoms): 1,998 to 7,492 s each on 4 vCPUs (AMD EPYC, Intel Xeon).", "r²SCAN relaxation, 128 runs (162 atoms): 122 to 1,138 s each on 16 vCPUs (AMD EPYC, Intel Xeon).", "HSE06 single point, 4 runs (162 atoms): 464 to 1,174 s each on 16 vCPUs (AMD EPYC, Intel Xeon)."]}